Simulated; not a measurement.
{"formula": "La3Co2Ga3", "space_group": "C2/m", "property": "electric field gradients and quadrupole couplings", "method": {"name": "r²SCAN", "program": "dft", "known_error": "In our tests on 74 crystals, 83 quadrupole couplings of various elements lay typically 10% from the measured ones, and within 25% four times in five, though small ones can be far off."}, "notes": ["The gradients are for atoms at rest. Vzz is the tensor's principal value of largest size. A coupling is the size of eQVzz/h, for the isotope's tabulated quadrupole moment Q (Stone, IAEA, INDC(NDS)-0833, 2021). A site's number counts its element's sites in the structure's order.", "The remaining notes are on the crystal's structure and ground state.", "r²SCAN puts the magnetic metals Cr, Fe and Co too low in energy beside many of their compounds, so one that has been made can seem unstable, most of all where that element is among its competing phases."], "caution": "Some of these results are doubtful; see the notes after them.", "values": {"sites": {"La1": {"Vzz_1e21_V_per_m2": 11.9, "asymmetry": 0.04, "isotope": "139La", "quadrupole_coupling_size_MHz": 59.3, "highest_NQR_line_MHz": 12.7}, "La2": {"Vzz_1e21_V_per_m2": -9.79, "asymmetry": 0.42, "isotope": "139La", "quadrupole_coupling_size_MHz": 48.8, "highest_NQR_line_MHz": 10.3}, "Co": {"Vzz_1e21_V_per_m2": 10.1, "asymmetry": 0.25, "isotope": "59Co", "quadrupole_coupling_size_MHz": 102, "highest_NQR_line_MHz": 21.8}, "Ga1": {"Vzz_1e21_V_per_m2": -6.25, "asymmetry": 0.45, "Vzz_axis": "along b", "isotope": "69Ga", "quadrupole_coupling_size_MHz": 25.8, "highest_NQR_line_MHz": 13.3}, "Ga2": {"Vzz_1e21_V_per_m2": -11.5, "asymmetry": 0.94, "Vzz_axis": "along b", "isotope": "69Ga", "quadrupole_coupling_size_MHz": 47.7, "highest_NQR_line_MHz": 27.1}}}, "structure": {"cell": {"a": 16.261, "b": 4.374, "c": 4.996, "beta": 100.14}, "sites": [["La", "2a", 0, 0, 0], ["La", "4i", 0.1623, 0, 0.5678], ["Co", "4i", 0.2098, 0, 0.0677], ["Ga", "2d", 0, 0.5, 0.5], ["Ga", "4i", 0.3521, 0, 0.9514]], "relaxed_in": "r²SCAN", "starting_structure": "a calculated one from the Open Quantum Materials Database"}, "ground_state": {"method": "r²SCAN", "program": "dft", "energy_above_hull_meV_per_atom": 60, "magnetic_order": "none"}, "notes_on_the_results": {"notes": ["By Löwdin's projections, Ga1's p orbital along the axis of Vzz holds 0.82 electrons, and the two across it 0.68 each on average; Ga2's p orbital along the axis of Vzz holds 0.90 electrons, and the two across it 0.72 each on average. These counts move charge from anions to cations, so they compare only between sites with like neighbours, and to about 0.03 electron. In our tests an imbalance of under 0.2 electron followed the gradient poorly.", "At La1, La2 and Co, a coarser mesh of k-points may change the gradient by up to a quarter, or by 0.04 × 10²¹ V/m² where it is small.", "Where the asymmetry is near 1, Vzz's sign and axis say little."]}, "run_times": {"this_property": ["r²SCAN single point with electric field gradients, 2 runs (8 atoms): 26 s (1,080 k-points) and 43 s (2,496 k-points) on 16 vCPUs (AMD EPYC).", "r²SCAN single point (8 atoms, 540 k-points): 22 s on 16 vCPUs (AMD EPYC).", "Together these used 24 vCPU-minutes."]}}